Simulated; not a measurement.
{"formula": "BaPd6As4", "space_group": "P-6m2", "property": "optical response and colour of a metal", "method": {"name": "r²SCAN", "program": "dft", "known_error": "In our tests on 21 metals, its reflectance near 633 nm missed the measured one by 4 percentage points in the median, but by 19 to 28 in copper, TiN and AuAl₂, and in an earlier test by 38 in VN."}, "notes": ["The spectrum is that of independent particles, without local fields or spin–orbit coupling. The free electrons' damping isn't calculated, but taken as 0.1 eV. The transitions between bands are smeared by 0.1 eV, and their lifetimes, which would smooth peaks and dips, are left out.", "A reflectance is a flat surface's at normal incidence, and the colour is that of its mirror reflection in daylight. They and ε are means over polarisations. The film is free-standing and has that mean ε, and the sunlight is AM1.5G. The sphere is far smaller than the wavelength, and a value for a range is a mean over photon energy.", "The lowest plasmon is taken as the first energy at which ε₁ rises through zero with an ε₂ under 2, or under 5 if that zero is sharp. The strongest peak of energy loss can lie far higher. Over 8 eV ε₁ often grazes zero, so the plasmon can be many eV wide, and another zero could have counted. Its energy hasn't been tested against measurement."], "values": {"unscreened_plasma_energy_of_free_electrons_eV": 3.77, "least_unscreened_plasma_energy_over_polarisations_eV": 3.43, "polarisation_of_plasmon_and_onset": "along c", "lowest_plasmon_eV": 14.25, "interband_onset_eV": null, "reflectance_percent": {"450 nm": 42, "550 nm": 44, "633 nm": 53, "650 nm": 55}, "permittivity_at_633_nm": {"ε1": -4.3, "ε2": 11}, "interband_ε2": {"0.5 eV": 95, "0.75 eV": 46, "1 eV": 32, "1.25 eV": 27, "1.5 eV": 19, "2 eV": 11, "3 eV": 10, "5 eV": 7.3}, "plasmonic_quality_−ε1/ε2_at_633_nm": 0.38, "colour_CIELAB": {"L*": 73, "a*": 6, "b*": 4, "C*": 7}, "sunlight_absorbed_by_an_opaque_piece_percent": 41, "daylight_through_a_10_nm_film_percent": 39, "width_of_hyperbolic_range_eV": 0.0, "absorption_of_a_small_sphere_in_water_um2_per_um3": {"400 to 700 nm": 22, "700 to 1350 nm": 6.2}, "mean_interband_ε2_from_800_to_2500_nm": 39}, "structure": {"cell": {"a": 7.361, "c": 4.152}, "sites": [["Ba", "1a", 0, 0, 0], ["Pd", "3j", 0.5375, 0.4625, 0], ["Pd", "3k", 0.2037, 0.7963, 0.5], ["As", "1c", "1/3", "2/3", 0], ["As", "3k", 0.8064, 0.1936, 0.5]], "relaxed_in": "r²SCAN", "starting_structure": "a calculated one from the Alexandria database"}, "ground_state": {"method": "r²SCAN", "program": "dft", "energy_above_hull_meV_per_atom": 104, "magnetic_order": "none"}, "notes_on_the_results": {"notes": ["The free electrons' plasma energy is 3.77 eV (3.4 across c and 4.4 along c). The plasmon is given for light polarised along c, where the crystal conducts best. That polarisation's ε₁ first rises through zero at 2.07 eV, but with an ε₂ of 8.6 that is too damped to count as a plasmon. The lowest zero that is sharp, or has little loss, is the plasmon at 14.25 eV.", "For light polarised along c, the ε₂ of the transitions between bands is already over 1 at 0.3 eV, the lowest energy that is looked at, so no onset is given. A clear window, in which it stays under 1 just above the plasmon, is looked for only where the plasmon lies under 5 eV.", "At 633 nm, by axis, ε is −5.5 + 13i across c and −1.9 + 9.0i along c. Depending on the polarisation, it reflects 57% across c and 46% along c, a contrast of 11 points.", "The absorption of a small sphere of it in water has no strong, clear peak between 0.5 and 5 eV, but rises to 58 μm² per μm³ by 5 eV. The sphere's plasmon needs ε₁ near −3.5 and a small ε₂.", "From 2.78 eV to 3.41 eV, ε₁ is negative for one polarisation and positive for another, and that is the widest of several such stretches. But to count as hyperbolic it has to be larger in size than ε₂ in both, and no such range is 0.05 eV wide. Within that stretch it comes nearest at 2.95 eV, where ε is −0.94 + 11i across c and 1.1 + 11i along c."]}, "run_times": {"this_property": ["r²SCAN single point with independent-particle optics (11 atoms, 396 k-points, 184 bands, k·p interpolation between the k-points): 2.8 min on 4 vCPUs (Intel Xeon)."]}}